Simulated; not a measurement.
{"formula": "C14H20Cl2N2Na2O7S2", "space_group": "C2", "property": "second-order optical susceptibility", "method": {"name": "r²SCAN perturbation theory to third order, for the electrons at low frequency with the ions held, on the structure from r²SCAN+rVV10", "program": "The DFT code, with our own scripts for the figures over directions", "known_error": "In our tests on 17 crystals with gaps over 1.5 eV in r²SCAN, a main entry was typically 15% from the one measured with infrared light and at worst 3 times it, in NaNO₂, and small entries were far rougher."}, "notes": ["The response has local fields but no excitons, and keeps r²SCAN's own gap, which is about 3.8 eV on its k-mesh, though a mesh can miss the band edges.", "d is half of χ⁽²⁾, in Voigt's notation with x along a, y along b and z normal to both. Symmetry, and Kleinman's at low frequency, gives the entries that aren't listed, and all change sign in the inverted crystal.", "A powder's d is Kurtz and Perry's root mean square over orientations, which ignores phase matching. The largest d is a size, without its sign.", "Miller's ratio is the powder's d over the cube of the mean linear susceptibility.", "The groups that contain hydrogen are held in one orientation here. In a real crystal such groups often turn or are disordered, which can average their share of the effect away.", "The remaining notes are on the crystal's structure and ground state.", "The gap in r²SCAN+rVV10 is typically 20 to 30% too narrow, by our tests."], "values": {"powder_d_pm_per_V": 0.33, "largest_d_with_pump_and_harmonic_polarised_alike_pm_per_V": 0.5, "light_polarised_for_that_d": "along b", "d_pm_per_V": {"d22": -0.5, "d23": 0.46, "d16": 0.02, "d14": 0.01}, "refractive_indices_for_light_polarised": {"along b": 1.604, "at θ = 39° from z and φ = 180° from x": 1.641, "at θ = 51° from z and φ = 0° from x": 1.705}, "miller_ratio_pm_per_V": 0.064}, "structure": {"cell": {"a": 10.746, "b": 6.477, "c": 14.363, "beta": 100.43}, "sites": [["Na", "4c", 0.1442, -0.002, 0.9748], ["C", "4c", 0.0427, 0.8678, 0.6962], ["C", "4c", 0.0972, 0.8837, 0.3361], ["C", "4c", 0.1398, 0.4165, 0.5971], ["C", "4c", 0.146, 0.9651, 0.4252], ["C", "4c", 0.1854, 0.8204, 0.2805], ["C", "4c", 0.1851, 0.3377, 0.6866], ["C", "4c", 0.2247, 0.4803, 0.5407], ["O", "2a", 0, 0.2732, 0], ["O", "4c", 0.0593, 0.8691, 0.1061], ["O", "4c", 0.2068, 0.6738, 0.9093], ["O", "4c", 0.2457, 0.1625, 0.8666], ["N", "4c", 0.0422, 0.529, 0.1683], ["H", "4c", 0.0165, 0.3663, 0.0546], ["H", "4c", 0.0385, 0.4295, 0.5734], ["H", "4c", 0.071, 0.7079, 0.7114], ["H", "4c", 0.0739, 0.955, 0.7612], ["H", "4c", 0.0929, 0.9259, 0.6421], ["H", "4c", 0.0803, 0.0181, 0.469], ["H", "4c", 0.1202, 0.2902, 0.7318], ["H", "4c", 0.1278, 0.6098, 0.8774], ["H", "4c", 0.1916, 0.5422, 0.4704], ["H", "4c", 0.2527, 0.7074, 0.8591], ["S", "4c", 0.1374, 0.7171, 0.1648], ["Cl", "4c", 0.1159, 0.3354, 0.2445]], "relaxed_in": "r²SCAN+rVV10", "starting_structure": "a measured one from the Crystallography Open Database"}, "ground_state": {"method": "r²SCAN+rVV10", "program": "dft", "energy_above_hull_meV_per_atom": 270, "magnetic_order": "none"}, "notes_on_the_results": {"notes": ["The remaining notes are on the crystal's structure and ground state.", "Its volume ends 5% smaller than in the measured structure from which it began. The calculation leaves out thermal and zero-point expansion."]}, "run_times": {"this_property": ["r²SCAN DFPT Raman tensors and χ⁽²⁾ with their ground state (49 atoms, 18 k-points, 32-point k-mesh for the density and further k-points of its own for the field's response): 2.6 min on 16 vCPUs (Intel Xeon)."]}}